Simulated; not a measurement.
{"formula": "Dy2Mn12P7", "space_group": "P-6", "property": "magnetic moments under pressure", "method": {"name": "r²SCAN, from cells of slightly less and more volume with the shape and atoms relaxed, at 0 K", "program": "our DFT code", "known_error": "In our tests of r²SCAN on three strongly magnetic metals, the net moment's fall with pressure was within 12% of the measured one in two of them, but three times too small in YFe₂, and in 29 crystals whose d ln m/d ln V was 1 or more, another meta-GGA found no magnetic order in half, and typically differed by a factor of two in the rest; none of those tests used our PAW files with 4f in the core."}, "notes": ["r²SCAN can give V, Cr or Mn moments that are too large, or that the real metal lacks, and may then make it far too soft. In one test, on ten metals in which a third or more of the atoms were of those elements and had at least 1 μB, three bulk moduli were 24 to 43% below the measured ones, and the rest within 18%.", "The remaining notes are on the crystal's structure and ground state.", "Dy is calculated as trivalent, with its 4f electrons held in the core, so their moment and levels are left out. Its PAW file is pslibrary's, regenerated with an added f projector that was set by agreement with VASP.", "r²SCAN can give a metal moments that are too large, or that the real one lacks, and can choose the wrong order.", "r²SCAN's large moments on Mn made several metals' volumes over 5% too large in our tests."], "caution": "The crystal's structure or ground state is in some doubt; see the notes after the results.", "structure": {"cell": {"a": 9.639, "c": 3.673}, "sites": [["Dy", "1a", 0, 0, 0], ["Dy", "1d", "1/3", "2/3", 0.5], ["Mn", "3j", 0.0986, 0.3821, 0], ["Mn", "3j", 0.3917, 0.2178, 0], ["Mn", "3k", 0.0511, 0.7645, 0.5], ["Mn", "3k", 0.5356, 0.1046, 0.5], ["P", "1e", "2/3", "1/3", 0], ["P", "3j", 0.0833, 0.6209, 0], ["P", "3k", 0.2485, 0.0445, 0.5]], "relaxed_in": "r²SCAN", "starting_structure": "a calculated one from the Materials Project"}, "values": {"log_moment_slope_with_log_volume": 1.29, "hydrostatic_bulk_modulus_GPa": 89.0}, "ground_state": {"method": "r²SCAN", "program": "our DFT code", "energy_above_hull_meV_per_atom": 0, "magnetic_order_without_4f_moments": "antiferromagnetic"}, "notes_on_the_results": {"notes": ["With 2% less and more volume (steps of 0.02 in ln V), and the shape and atoms relaxed, in the same magnetic order, the pressure changes by +1.83 and −1.73 GPa, which is a bulk modulus of 89.0 GPa. Each 1% of volume changes a by 0.32% and c by 0.36%.", "The integral of the spin density's size, which is 1.98 μB per atom, changes by −2.68% when squeezed and by +2.48% when stretched, so d ln m/d ln V is 1.29.", "The remaining notes are on the crystal's structure and ground state.", "A non-collinear magnetic order, of which none was calculated, is likely to be lower.", "In its magnetic order, a distortion strains the crystal by up to 0.3% and shifts atoms by up to 0.04 Å, which is averaged out in the structure that is given."]}, "run_times": {"this_property": ["Our DFT code, r²SCAN relaxation in a fixed cell, 7 runs (42 atoms, 160 k-points, spin-polarised): from 3.4 min to 5.1 min (both of those: 4 steps) on 16 vCPUs (AMD EPYC), summing to 30 min."]}}